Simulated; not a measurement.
{"film": "amorphous In–Ga oxide (In:Ga = 3:1)", "defect": "one added H", "method": "Plane-wave PAW DFT in VASP 6.6.1, with the potentials In_d, Ga_d_GW, Zn, O and H, at 450 eV, in a periodic amorphous cell of about 72 metal atoms, made self-consistent at the one k-point (¼, ¼, ¼). Each run begins with a rough one in PBEsol, which in a charged cell gives a BRMIX warning, as it starts from neutral atoms. Every run is a single point at a structure that r²SCAN relaxed in our DFT code, in a cell that a learned potential had quenched. A defect's structure is a minimum from a search about one site. It needn't be the lowest there, nor its charge the stable one. The cell has one defect for about 100 O, and a uniform background cancels any charge. Its O are matched to the perfect film's by the least movement, which also names any vacant site, and a distance from the defect is from the nearest of that site and its H. r²SCAN and LAK are meta-GGAs, and HSE06 is a screened hybrid. A quadrupole coupling, as NMR sees it, is C_Q = eQV_zz/h, where V_zz is the largest principal value in size of the electric field gradient at the nucleus, with the atoms at rest and no spin. η is that tensor's asymmetry, from 0 to 1, and near 1 the sign of C_Q means little. Q is 2.85783 for ²H, −25.58 for ¹⁷O, 772 for ¹¹⁵In, 107 for ⁷¹Ga and 122 for ⁶⁷Zn, in mb (Pyykkö, Mol. Phys. 116, 1328, 2018), the last good to 8%. The cores are frozen, so their polarisation is left out. The atoms described are any H, any hydroxyl's O, the nearest metal to any H on metal and, where electrons are trapped, the nearby metal or pair of metals whose spheres gain most s electrons in r²SCAN. Beside an H, those must also match the metals that hold the electrons in our DFT code. If that leaves no O or no metal, the most changed one is added, which is that within 4 Å whose 1s level the defect moves most, up or down. In, Ga and Zn count as bonded to O within 2.65, 2.35 and 2.5 Å, and to H within 2.45, 2.2 and 2.25, and H to O within 1.3.", "film's_making": "The film is modelled by 8 cubic, periodic and stoichiometric cells of 180 atoms, with no surface and no hydrogen of their own. A learned potential cooled each from a melt, at 10 K/ps from 1,900 to 700 K, at no pressure. r²SCAN relaxed the cells to zero pressure, though a cube keeps a shear stress of about 1 GPa, and aged them: it put a vacancy (neutral, and +2) or a proton at each O, or a hydride beside each metal atom, relaxed, undid that and relaxed again, and kept any form that was over 0.04 eV lower with no O–O or metal–metal bond. A wider search can still find lower ones. A sputtered or ALD film isn't made so, and its structure may differ.", "known_errors": "Against PySCF's r²SCAN with all electrons in 11 small molecules, the gradients at In, Ga and Zn were on average 10 to 12% too small with the usual potentials, and 2 to 4% with semicore ones, which free the next s and p shells. With either they were about 4% too small at O, and 3% too large at H. In four cells of amorphous InGaZnO₄, semicore potentials raised In's by 10%, Ga's by 9% and Zn's by 4%. No value here is corrected for that. In five defects' cells with the usual potentials, a cutoff of 600 eV or four k-points moved an element's in r²SCAN by under 1% on average. No larger cell was tried, and no second code has repeated a film.", "lab_check": "Against seven measured couplings of Zn, Ga and O in crystalline oxides and hydroxides, r²SCAN's median miss was 20%, which misses our bar of 15%, LAK's 20% and HSE06's 18%. r²SCAN's were 20 to 26% too small at three Ga, 43% at the one Zn, and up to 17% too large at three O. With semicore potentials, which we tried afterwards, its median miss was 18%. We found none at In or H, or in a film.", "series": "Quadrupole couplings: added H atoms in amorphous In–Ga oxide (In:Ga = 3:1)", "cell": {"name": "cell 3, site 144", "atoms_with_no_defect": "In54 Ga18 O108", "side_Å": 13.35, "film's_density_g/cm³": 6.51}, "charge": "+1", "hydrogen_is": "a hydroxyl", "atoms_within_4_Å_of_the_defect_or_described_below,_by_their_numbers_in_this_cell,_xyz_in_Å": "H 180: 0.00 0.00 0.00; O 163: -0.61 0.79 -0.13; O 90: 0.61 -1.60 0.00; In 50: -1.76 -0.27 -1.76; In 40: 0.58 2.58 -0.44; O 145: -2.41 -1.25 0.12; In 31: -2.27 0.48 1.43; O 177: -0.65 -0.87 2.60; Ga 61: 0.75 -1.98 1.89; Ga 59: 1.99 -1.77 -1.22; O 86: 1.97 2.03 1.00; O 162: 2.08 -0.55 2.10; In 1: 0.65 0.86 2.97; In 15: -1.17 -3.01 -0.30; O 112: -1.01 1.15 -2.99; O 131: 3.23 -0.32 -0.99; O 175: -1.32 -2.19 -2.23; O 100: -1.20 1.89 2.59; O 144: 1.60 1.99 -2.28; O 74: 1.45 -1.51 -2.96; In 22: 3.73 0.66 1.12; O 80: -0.15 -3.66 1.49", "about_this_form": ["The film doesn't go back once this defect is undone, so its changes include a lasting rearrangement."], "nuclei": [{"nucleus": "²H of atom 180", "is": "a hydroxyl's H", "neighbours_(and_how_many_O_each_metal_has)": "nearest O at 1.007 and 1.71 Å; its O has In at 2.18 Å (5 O), In at 2.25 Å (5 O), In at 2.29 Å (6 O)", "C_Q_MHz": {"r²SCAN": 0.18, "LAK": 0.178, "HSE06": 0.181}, "η": {"r²SCAN": 0.02, "LAK": 0.03, "HSE06": 0.02}}, {"nucleus": "¹⁷O of atom 163", "is": "a hydroxyl's O", "neighbours_(and_how_many_O_each_metal_has)": "In at 2.18 Å (5 O), In at 2.25 Å (5 O), In at 2.29 Å (6 O); H at 1.007 Å", "from_the_defect_Å": 1.01, "in_the_perfect_film": "In at 2.07 Å (5 O), In at 2.10 Å (5 O), In at 2.43 Å (6 O), In at 2.43 Å (6 O)", "moved_from_there_Å": 0.98, "in_the_perfect_film_in_r²SCAN": {"C_Q_MHz": -2.44, "η": 0.79}, "C_Q_MHz": {"r²SCAN": -4.33, "LAK": -4.69, "HSE06": -4.26}, "η": {"r²SCAN": 0.57, "LAK": 0.49, "HSE06": 0.62}}, {"nucleus": "¹¹⁵In of atom 1", "is": "the most changed metal within 4 Å", "neighbours": "O at 2.05, 2.15, 2.19, 2.19, 2.35 and 2.64 Å; nearest metal Ga at 3.04 Å", "from_the_defect_Å": 3.16, "in_the_perfect_film": "O at 2.05, 2.10, 2.20, 2.25, 2.41 and 2.42 Å; nearest metal Ga at 3.01 Å", "moved_from_there_Å": 0.17, "in_the_perfect_film_in_r²SCAN": {"C_Q_MHz": -359, "η": 0.77}, "C_Q_MHz": {"r²SCAN": 329, "LAK": 326, "HSE06": 348}, "η": {"r²SCAN": 0.7, "LAK": 0.7, "HSE06": 0.71}}], "other_atoms_within_4_Å": {"columns": "the atom (and its neighbours), its distance from the defect in Å, C_Q in MHz in the perfect film in r²SCAN, the same here in r²SCAN, LAK and HSE06, and η here in r²SCAN", "rows": ["O 90 (InGa2) 1.71 3.96 -3.52 -3.33 -3.66 0.75", "In 50 (5 O) 2.50 381 -271 -268 -287 0.17", "In 40 (5 O) 2.68 -195 245 243 262 0.47", "O 145 (In3Ga) 2.71 2.94 -2.45 -2.30 -2.56 0.80", "In 31 (6 O) 2.72 115 134 132 139 0.61", "O 177 (In3Ga, was In2Ga) 2.82 3.30 2.78 2.62 2.92 0.44", "Ga 61 (5 O) 2.84 7.4 11.9 11.9 12.4 0.16", "Ga 59 (4 O) 2.93 10.8 10.6 10.6 11.0 0.61", "O 86 (In4) 3.00 -3.23 3.21 2.93 3.42 0.94", "O 162 (In3Ga) 3.01 -2.49 2.72 2.60 2.80 0.68", "In 15 (6 O) 3.24 181 204 203 213 0.39", "O 112 (In3, was In4) 3.36 2.76 7.24 6.76 7.50 0.21", "O 131 (In2Ga2) 3.39 -3.24 -3.27 -3.14 -3.34 0.26", "O 175 (In3) 3.39 4.58 4.63 4.33 4.84 0.32", "O 100 (In2Ga) 3.42 5.86 6.24 5.89 6.46 0.46", "O 144 (In2Ga) 3.42 5.37 5.32 4.89 5.57 0.09", "O 74 (In2Ga) 3.63 4.59 4.71 4.31 5.00 0.09", "In 22 (6 O, was 7 O) 3.95 -132 -158 -158 -166 0.56", "O 80 (In3Ga) 3.95 -2.90 -2.97 -2.87 -3.04 0.08"]}, "run_times": ["r²SCAN ground state, with core levels and field gradients, in VASP, 2 runs (180 to 181 atoms): 660 to 673 s each on 16 vCPUs (AMD EPYC, Intel Xeon).", "LAK ground state, with core levels and field gradients, in VASP (181 atoms): 1,078 s on 16 vCPUs (AMD EPYC).", "HSE06 ground state, with core levels and field gradients, in VASP (181 atoms): 4,405 s on 16 vCPUs (AMD EPYC)."]}